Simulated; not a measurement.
{"fragment": "Mo(CH3NCH2)(N(CH3)2)3", "formula": "MoC8H23N4", "covered_by": "C*, 16 in the cell, or 9.1 a nm²", "face": "Mo(110)", "about": "Part of a network of reactions for the thermal atomic layer deposition of Mo on itself. The slab was cut from the crystal at rev-vdW-DF2's lattice (a = 3.149 Å), and is 6.7 Å thick, with its lowest 50% of atoms held. In rev-vdW-DF2's tests of this slab with Cl, CO and an adatom, a finer k-mesh than the energies' moved an energy of adsorption by up to 0.03 eV (1.5%), a wider cell (where the site was the same) by 0.02 eV (0.8%), and more held layers by 0.02 eV (0.9%), where the percentages are of those energies' mean size. ", "method": "Plane-wave PAW DFT in our DFT code. rev-vdW-DF2 made the structures and vibrations, from starts that learned potentials proposed, and r²SCAN+rVV10, optB88-vdW and RPBE are single points on those structures. optB88-vdW is close kin to rev-vdW-DF2, so their agreement shows little. RPBE has no dispersion, so it binds large fragments too weakly, to the slab and to each other. A star marks what is adsorbed. Energies are electronic, with no zero-point energy unless they say so. PET-MAD ran with D3 dispersion. The slab is Mo100, with its lowest 50 atoms held, in a cell of 1.75 nm² by 27.5 Å, with a dipole correction. Its k-mesh is 2×2 shifted for structures and 3×3 for energies, which are extrapolated from a Gaussian smearing of 0.2 eV. Each energy had a search for lower electronic states. rev-vdW-DF2's also tested for a magnet, and the other methods have spin only where it found one. In a bond or a structure the slab's atoms are marked (s) and the layer's (l), and z is from the slab's highest atom under the layer alone. Atoms count as bonded within 1.22 times the sum of their covalent radii plus 0.1 Å, and hollows of different stacking aren't told apart. Wavenumbers are with the slab held still, so by the reduced mass the stretch of a bond to one of its atoms is too low, by up to about half where that atom is much the lighter. The layer is held still too, so the stretch of a heavy atom's bond to one of its light atoms can be several times too low. The layer's copies are spectators, and whatever the equation names is added to them. Every structure has that same count, which stay whole on the slab but are arranged anew, and its energy is taken against the layer alone, as its own search arranged it, which needn't be the lowest way. What is added can squeeze the spectators into the rest of a small cell, which can cost more than on a wide face at this coverage. Only a metal atom that is added, bare or in a complex, may bond to spectators, and not if one of its ligands is their like. Any other bond to one counts as another species, and so as another step. Whether such a layer would form, or last at a process's temperature, isn't tested here.", "the_layer_alone_in_rev-vdW-DF2": {"copies_by_their_bonds": {"C to 5 Mo": 7, "C to 4 Mo": 4, "C to 3 Mo": 3, "C to 7 Mo": 1, "C to 6 Mo": 1}, "copies_under_a_slab_atom": 5, "it_rebuilds_the_face": "It moves atoms of the slab by up to about 1.6 Å."}, "known_errors": ["Against 9 binding energies of H, O and small molecules on Ru, Rh and Ir, derived from measurements, the mean absolute error was 0.33 eV (29% of the mean size) in rev-vdW-DF2, 0.49 (43%) in r²SCAN+rVV10, 0.33 (29%) in optB88-vdW and 0.29 (25%) in RPBE. In rev-vdW-DF2, all of them were too strong. RPBE's error is mostly that of NH₃ and two alkanes, which it binds too weakly or not at all. In rev-vdW-DF2, 7 differences between them of over 0.2 eV (0.61 on average) were 25% off, and 100% had the right sign. So rev-vdW-DF2 missed our pass mark (0.2 eV and 25%, with differences under 50% off and 85% right in sign). Trends between faces are barely tested. No measured case had a halogen, a precursor or a large ligand, or was on Mo or a compound.", "In all 26 whole reactions that were checked against tabulated enthalpies (of metal halides, carbonyls and RuO₄), all four methods put the way from the gaseous precursor to the film too far uphill, by a mean 1.6 to 1.9 eV a molecule (47% to 57% of the mean size). Their spread doesn't show this error, and how it's shared among the steps is unknown.", "That check is of clean faces. Among spectators only two values were checked, water's binding among O on Ru and CO's barrier to burning among O on Rh (with 0.44 of a layer, against the measured 0.5), and the mean absolute error was 0.18 eV (20% of the mean size) in rev-vdW-DF2, 0.33 (37%) in r²SCAN+rVV10, 0.18 (21%) in optB88-vdW and 0.27 (30%) in RPBE. These are too few for a pass.", "A lower arrangement may exist. A fragment that is no step's reactant has seldom had such a start.", "Of 161 random states and tops on covered faces, a search twice as long from another seed found one lower by over 0.1 eV for 29 (18%), by 1.12 eV at most, and only a higher one for 25. It found one for 1 of the 2 that had none.", "In 14 random cases with no spin in the narrower cells, VASP's r²SCAN+rVV10 gave the saddles' heights over their two ends within 0.008 eV of this program's on average (1.0% of their mean size), and 0.04 eV at worst."], "search": "The learned potential PET-MAD relaxed 73 starts, and then 32 changes to the lowest. Some were set aside, as two spectators came within bonding distance (28 starts); it bonded to a spectator (5 starts); one of the slab's atoms left its site (3 starts); it broke up (3 starts). Another learned potential relaxed the lowest again. DFT relaxed 4 of the proposed structures.", "reaction": "Mo(solid) + 8 CH4(g) + 4 NH3(g) → Mo(CH3NCH2)(N(CH3)2)3* + 10.5 H2(g)", "its_energy_eV": {"covered": {"r²SCAN+rVV10": 6.06, "optB88-vdW": 4.7, "RPBE": 9.39, "signs": "agree"}, "clean": {"rev-vdW-DF2": 4.69, "r²SCAN+rVV10": 5.35, "optB88-vdW": 4.45, "RPBE": 9.92}}, "rise_from_the_clean_face_eV": {"rev-vdW-DF2": 0.46, "r²SCAN+rVV10": 0.71, "optB88-vdW": 0.25, "RPBE": -0.53, "range": "1.24 eV, 254% of their mean size (0.46 eV without RPBE)", "signs": "differ, but only by RPBE's"}, "in_rev-vdW-DF2": {"bonded": "Mo to 2 Mo; C to 1 Mo; N to 1 Mo (×2); Mo to a spectator's C", "bonded_on_the_clean_face": "Mo to 4 Mo; C to 3 Mo; H to 1 Mo; N to 1 Mo (×3); C to 1 Mo", "bonds_to_the_slab_Å": {"Mo1–Mo(s)": [2.92, 2.93], "C2–Mo(s)": [2.22], "N5–Mo(s)": [2.2], "N23–Mo(s)": [2.19]}, "own_bonds_Å": {"Mo1–N5": 2.29, "C2–N5": 1.39, "N5–C6": 1.47, "Mo1–N14": 1.99, "C10–N14": 1.45, "N14–C15": 1.46, "Mo1–N23": 2.15, "C19–N23": 1.48, "N23–C24": 1.48, "Mo1–N32": 2.01, "C28–N32": 1.45, "N32–C33": 1.45}, "bader_charge_e": 0.22, "bader_charges_e": {"Mo1": 1.76, "C2": 0.24, "N5": -1.14, "C6": 0.32, "C10": 0.32, "N14": -1.0, "C15": 0.32, "C19": 0.29, "N23": -1.09, "C24": 0.32, "C28": 0.34, "N32": -1.07, "C33": 0.34}, "work_function_eV": {"the_layer_alone": 5.13, "with_it": 3.67}, "wavenumbers_cm-1": "43 52 60 80 92 93 108 117 127 132 143 159 163 171 187 196 203 207 225 240 251 271 275 280 302 332 333 346 360 372 378 409 436 473 520 533 538 556 709 904 905 933 944 956 993 1009 1035 1042 1051 1057 1064 1076 1094 1099 1104 1120 1138 1147 1158 1187 1211 1213 1223 1372 1374 1382 1388 1393 1402 1406 1406 1411 1414 1418 1422 1426 1427 1429 1433 1436 1438 1443 1445 1454 1465 2854 2861 2862 2883 2885 2887 2893 2896 2899 2912 2928 2938 2958 2971 2991 2993 3004 3013 3018 3049 3067 3077 3085", "to_the_nearest_spectators_Å": ["Mo1–C(l) 1.90", "C2–C(l) 2.42", "H22–C(l) 3.00"], "structure_Å": "Mo1 0.00 0.00 2.49; C2 -2.38 1.85 2.04; H3 -2.81 0.96 2.51; H4 -3.00 2.75 2.06; N5 -1.00 2.03 2.10; C6 -0.58 3.42 2.34; H7 -1.41 4.11 2.09; H8 -0.32 3.56 3.40; H9 0.27 3.71 1.72; C10 0.93 -3.00 2.48; H11 0.56 -2.97 1.45; H12 0.45 -3.84 3.02; H13 2.02 -3.22 2.44; N14 0.68 -1.74 3.17; C15 1.00 -1.87 4.58; H16 0.80 -0.93 5.12; H17 0.41 -2.68 5.04; H18 2.07 -2.13 4.72; C19 2.35 2.07 1.99; H20 3.38 2.19 1.62; H21 2.28 2.52 2.99; H22 1.68 2.60 1.31; N23 2.00 0.63 2.04; C24 3.09 -0.04 2.79; H25 3.07 0.28 3.85; H26 4.06 0.25 2.36; H27 2.99 -1.12 2.73; C28 -2.23 -1.25 4.18; H29 -3.29 -0.99 3.98; H30 -2.18 -1.60 5.23; H31 -1.96 -2.08 3.51; N32 -1.37 -0.10 3.96; C33 -1.63 0.96 4.91; H34 -0.96 1.81 4.76; H35 -1.48 0.59 5.95; H36 -2.67 1.34 4.85; Mo(s) -1.45 1.05 0.18; Mo(s) 1.55 -0.06 0.01; C(l) -0.35 -0.74 0.78; C(l) -3.25 2.22 -0.19; C(l) 1.43 4.05 -1.31"}, "doubts": ["Some of these results are doubtful; see the notes after them."], "notes_on_the_results": {"doubts": ["Mo(CH3NCH2)(N(CH3)2)3*, with the layer, moves an atom of the slab by about 1.78 Å, so it doesn't simply lie on the face as that was cut."]}, "run_times": ["a search for a fragment's layers with the learned potential PET-MAD (129 atoms): 6,055 s on 16 vCPUs (AMD EPYC).", "anneals by molecular dynamics, and relaxations with a learned potential, and not DFT (116 atoms): 157 s on one shared H100.", "relaxations with a learned potential, and not DFT, 2 runs (116 to 152 atoms): 2 to 3 s each on one shared H100.", "rev-vdW-DF2 relaxation of a slab in our DFT code, 8 runs (116 to 152 atoms): 138 to 2,142 s each on 16 vCPUs (AMD EPYC, Intel Xeon).", "rev-vdW-DF2 single point on a slab in our DFT code, with a search for lower electronic states, 2 runs (116 atoms): 83 to 2,263 s each on 16 vCPUs (Intel Xeon).", "a search for a fragment's poses with the learned potential PET-MAD (136 atoms): 1,553 s on 16 vCPUs (AMD EPYC).", "a search for a fragment's poses among spectators with the learned potential PET-MAD (152 atoms): 1,252 s on 16 vCPUs (AMD EPYC).", "a run of our DFT code that needed more memory, 2 runs (116 to 152 atoms): 350 to 430 s each on 16 vCPUs (Intel Xeon).", "rev-vdW-DF2 single point on a slab in our DFT code, with a search for lower electronic states, 2 runs (116 to 152 atoms): 356 to 399 s each on 32 vCPUs (Intel Xeon).", "r²SCAN+rVV10 single point on a slab in our DFT code, with a search for lower electronic states, 2 runs (116 to 152 atoms): 379 to 561 s each on 16 vCPUs (AMD EPYC, Intel Xeon).", "optB88-vdW single point on a slab in our DFT code, with a search for lower electronic states, 2 runs (116 to 152 atoms): 186 to 458 s each on 16 vCPUs (Intel Xeon).", "RPBE single point on a slab in our DFT code, with a search for lower electronic states, 2 runs (116 to 152 atoms): 130 to 237 s each on 16 vCPUs (AMD EPYC, Intel Xeon).", "rev-vdW-DF2 force constants of an adsorbate by finite differences in our DFT code, 6 runs (152 atoms): 1,522 to 5,464 s each on 16 vCPUs (AMD EPYC, Intel Xeon)."]}